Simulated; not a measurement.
{"formula": "Zr3CoGa", "space_group": "C2/m", "property": "Bader charges", "method": {"name": "r²SCAN, with Bader's analysis of the density", "program": "our DFT code", "known_error": "In our tests on over 100 crystals, our DFT code's and VASP's mean charges of an element differed by 0.01 e in the median, and by about 0.3 e at most, in perchlorates, where our DFT code's match a calculation with all the electrons."}, "notes": ["Sites are numbered by element in the order of the structure's list, and are given only where an element's atoms differ by 0.05 e or more.", "A Bader charge is not an oxidation state: in a salt it's usually smaller, and in an alloy it also counts how the atoms share the space.", "Our own script averages the atoms' charges, and gives any maximum of the density on a bond between two like atoms of a non-metal or metalloid to those atoms.", "Electrons between the atoms, as in an electride, count as an atom's unless the density has a maximum there.", "The remaining notes are on the crystal's structure and ground state.", "r²SCAN puts the magnetic metals Cr, Fe and Co too low in energy beside many of their compounds, so one that has been made can seem unstable, most of all where that element is among its competing phases.", "r²SCAN can give a metal moments that are too large, or that the real one lacks, and can choose the wrong order."], "caution": "The crystal's structure or ground state is in some doubt; see the notes after the results.", "values": {"mean_charges_e": {"Zr": 1.06, "Co": -1.72, "Ga": -1.45}, "charges_of_unlike_sites_e": {"Zr1": 0.76, "Zr2": 1.21, "Zr3": 1.2}, "mean_basin_volumes_Å3": {"Zr": 17.8, "Co": 19.6, "Ga": 23.4}}, "structure": {"cell": {"a": 9.368, "b": 5.935, "c": 7.593, "beta": 114.09}, "sites": [["Zr", "4i", 0.0122, 0, 0.2225], ["Zr", "4i", 0.293, 0, 0.6663], ["Zr", "4i", 0.3054, 0, 0.1317], ["Co", "4g", 0, 0.3098, 0], ["Ga", "4h", 0, 0.2892, 0.5]], "relaxed_in": "r²SCAN", "starting_structure": "a calculated one from the Alexandria database"}, "ground_state": {"method": "r²SCAN", "program": "our DFT code", "energy_above_hull_meV_per_atom": 147, "magnetic_order": "antiferromagnetic", "kind_of_order_is_decided_in_this_method": false}, "notes_on_the_results": {"notes": ["The remaining notes are on the crystal's structure and ground state.", "The magnetic order is undecided, since the lowest states are too close to rank with confidence."]}, "run_times": {"this_property": ["Our DFT code, r²SCAN single point with Bader charges (20 atoms, 270 k-points, spin-polarised): 3.1 min on 16 vCPUs (Intel Xeon)."]}}